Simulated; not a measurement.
{"formula": "Sr3MoO6", "space_group": "R-3", "property": "effective masses", "method": {"name": "r²SCAN without spin–orbit coupling or phonons, as the bare bands' conductivity masses, averaged over each edge's carriers at 300 K", "program": "The DFT code and BoltzTraP2 26.3.1", "known_error": "We have no test on bands as narrow as its holes', whose masses depend strongly on the functional, and whose real carriers often hop as small polarons, while in our tests the electrons' masses of 12 semiconductors were 8% off HSE06's."}, "notes": ["A carrier's mass is the harmonic mean over directions.", "The distance to the next band is the least at one k-point, among the states within 0.1 eV of the edge.", "Coordinates of k are in the reciprocal axes of the conventional cell.", "The remaining notes are on the crystal's structure and ground state.", "The gap in r²SCAN is typically 20 to 30% too narrow, by our tests."], "structure": {"cell": {"a": 9.817, "c": 11.451}, "sites": [["Sr", "18f", 0.0411, 0.2698, 0.2052], ["Mo", "3a", 0, 0, 0], ["Mo", "3b", 0, 0, 0.5], ["O", "18f", 0.0259, 0.1709, 0.9014], ["O", "18f", 0.0255, 0.1763, 0.4069]], "relaxed_in": "r²SCAN", "starting_structure": "a calculated one from the Alexandria database"}, "values": {"electron_mass_mₑ": 2.0, "electron_masses_by_direction_mₑ": {"in the ab plane": 1.9, "along c": 2.4}, "electron_density_of_states_mass_mₑ": 4.0, "effective_density_of_conduction_states_at_300_K_per_cm3": 2e+20, "conduction_bottom_at": "zone-boundary point k = (0.5, 0.5, 0)", "distance_to_the_next_conduction_band_eV": 0.08, "hole_mass_mₑ": 5.9, "hole_masses_by_direction_mₑ": {"in the ab plane": 5.4, "along c": 7.4}, "hole_density_of_states_mass_mₑ": 15, "effective_density_of_valence_states_at_300_K_per_cm3": 1.4e+21, "valence_top_at": "near k = (0.09, 0.26, 1.01)", "distance_to_the_next_valence_band_eV": 0.0}, "ground_state": {"method": "r²SCAN", "program": "dft", "energy_above_hull_meV_per_atom": 27, "magnetic_order": "none"}, "notes_on_the_results": {"notes": ["The valence band comes within 0.02 eV of its top at the zone-boundary point k = (0.5, 0.5, 0) too.", "The remaining notes are on the crystal's structure and ground state.", "The crystal lies 27 meV per atom above another structure of this formula, one built by analogy with a form of Sr₃WO₆, in space group P1."]}, "run_times": {"this_property": ["r²SCAN single point with band energies, 5 runs (20 atoms, 32 k-points): from 8 s (bands at 35 k-points) to 21 s (bands at 320 k-points) on 16 vCPUs (AMD EPYC), summing to 83 s.", "r²SCAN single point with band energies (20 atoms, 32 k-points, bands at 1 k-point): 8 s on 4 vCPUs (AMD EPYC).", "BoltzTraP2, band interpolation and Boltzmann transport (20 atoms, 12 bands, 528 irreducible k-points): 8 s on 4 vCPUs (AMD EPYC).", "Together these used 23 vCPU-minutes."]}}